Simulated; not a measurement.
{"material": "amorphous Si₁₅Ge₅Se₈₀", "nominal_atomic_percent": {"Ge": 5.0, "Se": 80.0, "Si": 15.0}, "how_its_cells_were_made": "A learned potential (a NEP) cooled 6 melts of about 100 atoms (starting temperature 1200 K) at 0.7 K/ps, under 0.3 GPa, and another, PET-MAD, annealed them. VASP, in r²SCAN+rVV10 without spin, then relaxed each glass's atoms and volume at 0 K. The melts were cooled under a load, which was chosen to bring six trial glasses near their measured densities. So fast a quench leaves more disorder than a real glass has, and the composition may really crystallise or unmix.", "cell": "Number 5 of 6. One cell's values scatter about the glass's.", "atoms_in_the_cell": {"Ge": 5, "Se": 80, "Si": 15}, "structure": {"method": "A learned potential's quench, last relaxed in r²SCAN+rVV10 by our DFT code.", "cubic_cell_side_angstrom": 14.572, "positions_angstrom": {"Ge": [[6.95, 9.58, 3.41], [4.09, 6.49, 7.48], [10.54, 6.63, 11.18], [5.88, 12.19, 5.44], [12.51, 7.79, 8.5]], "Se": [[1.8, 7.45, 12.48], [7.5, 7.28, 0.84], [13.36, 4.74, 6.41], [9.56, 3.69, 9.29], [6.89, 12.95, 3.41], [1.33, 7.66, 1.59], [12.88, 13.26, 14.17], [14.37, 1.46, 1.78], [10.08, 2.56, 3.67], [8.56, 1.62, 9.56], [12.91, 10.79, 3.25], [10.24, 7.27, 8.92], [13.21, 4.99, 1.6], [9.86, 3.55, 5.76], [6.3, 0.73, 12.32], [1.62, 12.87, 1.3], [11.16, 8.39, 0.34], [6.64, 13.26, 7.44], [6.89, 5.79, 9.38], [2.75, 8.04, 6.29], [8.65, 7.5, 12.37], [7.69, 1.83, 0.86], [5.25, 4.5, 1.51], [13.47, 8.81, 10.41], [10.24, 9.75, 6.45], [12.76, 7.18, 11.95], [6.25, 7.41, 2.88], [6.29, 1.89, 10.28], [1.98, 3.83, 14.5], [10.8, 10.5, 11.74], [5.73, 13.08, 11.84], [13.19, 13.2, 3.34], [8.98, 13.08, 7.18], [11.15, 2.32, 0.05], [5.13, 8.84, 10.95], [5.07, 5.91, 12.83], [0.49, 1.07, 8.93], [14.12, 6.06, 8.19], [1.73, 0.95, 13.15], [14.5, 10.25, 13.83], [3.68, 1.1, 1.9], [5.14, 1.3, 4.97], [3.87, 9.63, 14.3], [1.5, 0.97, 5.28], [11.52, 7.29, 4.55], [3.64, 10.85, 8.61], [9.69, 0.26, 4.22], [2.01, 9.22, 8.16], [11.6, 1.35, 7.98], [11.04, 13.81, 2.6], [3.71, 14.28, 8.19], [6.62, 9.94, 5.73], [7.51, 12.07, 10.66], [9.52, 11.07, 8.24], [12.56, 4.09, 14.07], [8.98, 3.07, 13.94], [13.59, 6.2, 4.59], [9.26, 9.84, 2.98], [6.28, 7.41, 7.76], [10.02, 6.1, 3.13], [10.68, 4.26, 11.34], [3.45, 3.07, 7.84], [1.9, 4.17, 3.4], [3.53, 12.2, 5.02], [12.63, 1.51, 11.6], [0.15, 9.87, 4.33], [5.73, 11.27, 2.24], [7.02, 3.3, 2.56], [12.58, 14.55, 6.26], [1.67, 13.29, 12.23], [12.61, 12.89, 10.2], [4.28, 4.52, 6.16], [6.87, 1.77, 6.54], [1.98, 9.53, 2.89], [9.81, 14.07, 12.7], [0.57, 12.34, 7.12], [7.55, 4.0, 6.02], [3.22, 5.93, 9.61], [8.21, 10.8, 14.12], [12.55, 9.54, 6.87]], "Si": [[9.09, 11.92, 12.33], [3.31, 3.35, 1.77], [9.73, 9.27, 13.35], [0.48, 3.64, 1.68], [9.5, 7.9, 1.83], [1.71, 0.53, 0.85], [0.45, 12.46, 13.94], [2.84, 12.42, 7.17], [12.96, 0.51, 9.6], [3.43, 1.23, 6.5], [0.22, 0.02, 6.92], [12.05, 13.94, 12.16], [1.7, 8.87, 14.26], [4.01, 7.98, 12.73], [5.17, 6.58, 10.65]]}}, "density": {"method": "The volume that VASP's r²SCAN+rVV10 gave after the learned potential's quench.", "known_error": "It was about 4% under the measured density in 32 chalcogenide glasses and films.", "g_per_cm3": 3.81}, "thermal_conductivity": {"method": "Calculated by the harmonic theory of Allen and Feldman, in r²SCAN+rVV10 without spin, by our plane-wave PAW DFT code. That relaxed the cell's atoms again at its volume, to 0.003 eV/Å, and found its force constants by perturbation theory, at 300 eV and Γ. They were interpolated to 4×4×4 wavevectors, with the long-ranged forces of the Born charges. A mode's diffusivity sums its couplings to the others by the heat flux, and we gave that sum's delta function a Gaussian's standard deviation of 0.41 meV, which is four spacings of the lower half of the modes. The modes have Bose–Einstein statistics, and the structure is frozen at every temperature. Anharmonicity, the long free paths of sound waves, any electrons' heat and a film's interfaces are left out.", "known_error": "It usually reads low, and it failed its check on changes. For about 35 chalcogenide glasses and films at room temperature, it gave a median of about 0.75 of the measured value, and 0.6 to 1.15 for eight in ten. Most bulk selenides read about 0.7, as did Ge₂Sb₂Te₅, the best-measured film, while one laboratory's films and two Te-rich glasses mostly read high. It followed the changes among bulk Ge–Ga–Se glasses, but among like tellurides it did worse than assuming none. Other temperatures are unchecked, and many such glasses soften or crystallise below 600 K.", "at_300_k_w_per_m_k": 0.128, "along_x_y_and_z_at_300_k_w_per_m_k": [0.127, 0.137, 0.121], "by_temperature_w_per_m_k": {"100 K": 0.115, "150 K": 0.122, "200 K": 0.125, "250 K": 0.127, "300 K": 0.128, "400 K": 0.129, "500 K": 0.13, "600 K": 0.131}}, "dielectric_response": {"method": "Perturbation theory in r²SCAN+rVV10 by our DFT code, on one shifted k-point, with the ions' part from the harmonic modes at Γ. One soft mode can dominate that part in a cell.", "known_error": "These weren't checked against measurements, and defect levels in a quenched cell's gap can inflate them. In 99 chalcogenide cells the electronic constant was a median 6% above that of a method in VASP, and the static one 9%.", "electronic_dielectric_constant": 5.67, "static_dielectric_constant": 6.99, "mean_born_charges_e": {"Ge": 2.26, "Se": -0.57, "Si": 2.29}}, "run_times": ["r²SCAN+rVV10 relaxation, perturbation theory with a field and Allen–Feldman sums in our DFT code (100 atoms): 840 s on 16 vCPUs (AMD EPYC)."]}